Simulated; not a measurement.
{"step": "N2H4* → 2 NH2*", "covered_by": "chd*, 2 in the cell, or 1.3 a nm²", "abbreviations": {"chd": "1,3-cyclohexadiene, C6H8"}, "face": "Ru(0001)", "about": "Part of a network of reactions for the thermal atomic layer deposition of Ru on itself. The slab was cut from the crystal at rev-vdW-DF2's lattice (a = 2.711, c = 4.276 Å), and is 6.4 Å thick, with its lowest 50% of atoms held. In rev-vdW-DF2's tests of this slab with Cl, CO and an adatom, a finer k-mesh than the energies' moved an energy of adsorption by up to 0.01 eV (0.5%), a wider cell (where the site was the same) by 0.01 eV (0.6%), and more held layers by 0.07 eV (3.3%), where the percentages are of those energies' mean size.", "method": "Plane-wave PAW DFT in our DFT code. rev-vdW-DF2 made the structures and vibrations, from starts that learned potentials proposed, and r²SCAN+rVV10, optB88-vdW and RPBE are single points on those structures. optB88-vdW is close kin to rev-vdW-DF2, so their agreement shows little. RPBE has no dispersion, so it binds large fragments too weakly, to the slab and to each other. A star marks what is adsorbed. Energies are electronic, with no zero-point energy unless they say so. PET-MAD ran with D3 dispersion. The slab is Ru100, with its lowest 50 atoms held, in a cell of 1.59 nm² by 22.5 Å, with a dipole correction. Its k-mesh is 2×2 shifted for structures and 3×3 shifted for energies, which are extrapolated from a Gaussian smearing of 0.2 eV. Each energy had a search for lower electronic states. rev-vdW-DF2's also tested for a magnet, and the other methods have spin only where it found one. In a bond or a structure the slab's atoms are marked (s) and the layer's (l), and z is from the slab's highest atom under the layer alone. Atoms count as bonded within 1.22 times the sum of their covalent radii plus 0.1 Å, and hollows of different stacking aren't told apart. Wavenumbers are with the slab held still, so by the reduced mass the stretch of a bond to one of its atoms is too low, by up to about half where that atom is much the lighter. The layer is held still too, so the stretch of a heavy atom's bond to one of its light atoms can be several times too low. The layer's copies are spectators, and whatever the equation names is added to them. Every structure has that same count, which stay whole on the slab but are arranged anew, and its energy is taken against the layer alone, as its own search arranged it, which needn't be the lowest way. What is added can squeeze the spectators into the rest of a small cell, which can cost more than on a wide face at this coverage. Only a metal atom that is added, bare or in a complex, may bond to spectators, and not if one of its ligands is their like. Any other bond to one counts as another species, and so as another step. Whether such a layer would form, or last at a process's temperature, isn't tested here. Each reactant and product is at its lowest found, in a cell of its own with the whole layer.", "the_layer_alone_in_rev-vdW-DF2": {"copies_by_their_bonds": {"C to 1 Ru (×3); C to 2 Ru; H to 1 Ru": 2}}, "search": "The learned potential PET-MAD began 18 scans and 40 guesses with the bonds half made, tried tops in 64 further arrangements of the spectators, and refined the lowest. DFT tried 3 of its lowest paths, and a lower one may exist. Moves between sites, of the spectators too, are taken to be faster than the step.", "known_errors": ["Against 15 barriers of small molecules on Ru, Rh, Ir and NiAl, derived from measurements (three are those of functionals that match molecular beams, one of them RPBE), the mean absolute error was 0.41 eV (46% of the mean size) in rev-vdW-DF2, 0.50 (55%) in r²SCAN+rVV10, 0.35 (39%) in optB88-vdW and 0.16 (18%) in RPBE. On average rev-vdW-DF2 put the 7 from the gas 0.56 eV (77%) too low, the 5 splittings on the surface 0.29 eV (31%) too low and the 3 recombinations 0.28 eV (22%) too high. In rev-vdW-DF2, 29 differences between them of over 0.2 eV (0.87 on average) were 58% off, and 86% had the right sign. So rev-vdW-DF2 missed our pass mark (0.2 eV and 25%, with differences under 50% off and 85% right in sign). RPBE met it. Trends between faces are barely tested. No measured case had a halogen, a precursor or a large ligand, or was on Mo or a silicide.", "That check is of clean faces. Among spectators only two values were checked, water's binding among O on Ru and CO's barrier to burning among O on Rh (with 0.44 of a layer, against the measured 0.5), and the mean absolute error was 0.18 eV (20% of the mean size) in rev-vdW-DF2, 0.33 (37%) in r²SCAN+rVV10, 0.18 (21%) in optB88-vdW and 0.27 (30%) in RPBE. These are too few for a pass.", "A lower arrangement may exist. A fragment that is no step's reactant has seldom had such a start.", "Of 161 random states and tops on covered faces, a search twice as long from another seed found one lower by over 0.1 eV for 29 (18%), by 1.12 eV at most, and only a higher one for 25. It found one for 1 of the 2 that had none.", "In 14 random cases with no spin in the narrower cells, VASP's r²SCAN+rVV10 gave the saddles' heights over their two ends within 0.008 eV of this program's on average (1.0% of their mean size), and 0.04 eV at worst."], "outcome": "The top is a saddle that was converged on DFT's forces, with a negative curvature along its mode. DFT relaxations from its two sides gave the structures before and after it. Those could stop at 0.05 eV/Å, so either may be a shelf and no true minimum.", "top_above_the_reactants_eV": {"covered": {"rev-vdW-DF2": 0.32, "r²SCAN+rVV10": 0.53, "optB88-vdW": 0.21, "RPBE": 0.37, "range": "0.32 eV, 90% of their mean size (0.32 eV without RPBE)"}, "clean": {"rev-vdW-DF2": 0.31, "r²SCAN+rVV10": 0.4, "optB88-vdW": 0.26, "RPBE": 0.29}}, "top_above_the_free_molecule_eV": {"covered": {"rev-vdW-DF2": -1.04, "r²SCAN+rVV10": -0.99, "optB88-vdW": -1.11, "RPBE": -0.08, "range": "1.03 eV, 128% of their mean size (0.12 eV without RPBE)", "signs": "agree"}, "clean": {"rev-vdW-DF2": -1.43, "r²SCAN+rVV10": -1.51, "optB88-vdW": -1.41, "RPBE": -0.49}}, "top_above_the_products_eV": {"covered": {"rev-vdW-DF2": 2.1, "r²SCAN+rVV10": 2.41, "optB88-vdW": 2.03, "RPBE": 2.03, "range": "0.38 eV, 18% of their mean size (0.38 eV without RPBE)"}, "clean": {"rev-vdW-DF2": 1.96, "r²SCAN+rVV10": 2.16, "optB88-vdW": 1.94, "RPBE": 1.89}}, "reaction_energy_eV": {"covered": {"rev-vdW-DF2": -1.77, "r²SCAN+rVV10": -1.88, "optB88-vdW": -1.82, "RPBE": -1.66, "range": "0.22 eV, 12% of their mean size (0.11 eV without RPBE)", "signs": "agree"}, "clean": {"rev-vdW-DF2": -1.65, "r²SCAN+rVV10": -1.76, "optB88-vdW": -1.67, "RPBE": -1.59}}, "rise_of_the_top_from_the_clean_face_eV": {"rev-vdW-DF2": 0.39, "r²SCAN+rVV10": 0.52, "optB88-vdW": 0.3, "RPBE": 0.41, "range": "0.22 eV, 54% of their mean size (0.22 eV without RPBE)", "signs": "agree"}, "rates": {"about": "By transition-state theory, at kT/h over the highest in free energy of the top and the two sides, with no tunnelling, diffusion or count of equivalent paths. Where two fragments meet, a constant is per site, and is to be multiplied by both coverages. The adsorbate's atoms vibrate harmonically on a rigid slab, with imaginary modes and those under 50 cm⁻¹ raised to that, which understates the entropy of what is loosely bound. They leave out the layer's own vibrations and the entropy of its arrangements.", "°C": [200, 300, 400], "forward": {"rev-vdW-DF2_zero_point_change_to_the_top_eV": -0.1, "rev-vdW-DF2_prefactor_over_the_top_at_300_°C_per_s": "8.7e+12", "log10_rate_constant_per_s": {"rev-vdW-DF2": [10.4, 10.9, 11.3], "r²SCAN+rVV10": [8.3, 9.2, 9.8], "optB88-vdW": [11.7, 11.9, 12.2], "RPBE": [10.0, 10.5, 11.0], "range": [3.4, 2.7, 2.4], "range_without_RPBE": [3.4, 2.7, 2.4]}}, "backward": {"rev-vdW-DF2_zero_point_change_to_the_top_eV": 0.0, "rev-vdW-DF2_prefactor_over_the_top_at_300_°C_per_s": "1.1e+13", "log10_rate_constant_per_s": {"rev-vdW-DF2": [-9.3, -5.4, -2.6], "r²SCAN+rVV10": [-12.6, -8.1, -4.9], "optB88-vdW": [-8.6, -4.8, -2.1], "RPBE": [-8.6, -4.8, -2.2], "range": [4.0, 3.3, 2.8], "range_without_RPBE": [4.0, 3.3, 2.8]}}, "from_the_gas": {"about": "Of an ideal gas that is trapped at every collision, and then either leaves or takes this step, on 15 sites a nm². It assumes a free way to where the path begins, which may be a ready hole in the layer, so the real chance may be orders of magnitude lower.", "collisions_per_site_and_s_at_10_Pa": [14000.0, 13000.0, 12000.0], "log10_chance_per_collision_if_the_way_in_is_free": {"rev-vdW-DF2": [0.0, 0.0, 0.0], "r²SCAN+rVV10": [0.0, 0.0, 0.0], "optB88-vdW": [0.0, 0.0, 0.0], "RPBE": [-3.1, -3.2, -3.2], "range": [3.1, 3.2, 3.2], "range_without_RPBE": [0.0, 0.0, 0.0]}}}, "in_rev-vdW-DF2": {"apart": {"N2H4*": "N to 1 Ru (×2)", "NH2*": "N to 2 Ru"}, "along_the_path": {"before": {"eV_against_the_top_on_the_structures_mesh": -0.27, "parting_N1–N4_Å": 1.48, "bonded": "N to 1 Ru (×2)"}, "top": {"eV_against_the_top_on_the_structures_mesh": 0.0, "parting_N1–N4_Å": 1.85, "bonded": "N to 1 Ru (×2)"}, "after": {"eV_against_the_top_on_the_structures_mesh": -2.02, "parting_N1–N4_Å": 3.69, "bonded": "N to 2 Ru (×2)"}}, "at_the_top": {"bonds_to_the_slab_Å": {"N1–Ru(s)": [2.06], "N4–Ru(s)": [2.06]}, "own_bonds_Å": {"N1–H2": 1.03, "N1–H3": 1.03, "N4–H5": 1.03, "N4–H6": 1.03}, "bader_charge_e": -0.11, "bader_charges_e": {"N1": -0.79, "H2": 0.36, "H3": 0.36, "N4": -0.79, "H5": 0.36, "H6": 0.37}, "work_function_eV": {"the_layer_alone": 4.05, "with_it": 3.78}, "wavenumbers_cm-1": "424i 117 131 210 415 432 536 554 805 861 879 898 1423 1446 3282 3288 3404 3405", "to_the_nearest_spectators_Å": ["N1–H(l) 2.82", "H5–H(l) 3.35"], "structure_Å": "N1 0.00 0.00 1.98; H2 -0.20 -0.86 2.50; H3 -0.24 0.83 2.54; N4 1.85 0.02 1.97; H5 2.07 0.87 2.50; H6 2.10 -0.82 2.51; Ru(s) -0.43 0.02 -0.04; Ru(s) 2.24 0.01 -0.05; H(l) -2.77 0.12 2.53; H(l) 4.34 3.32 2.23"}}, "notes": ["Some of the clean face's values are from a cell of another width."], "doubts": ["The barrier to getting through the layer from the gas has no estimate here, and may be what limits this step."], "run_times": ["a search for a fragment's layers with the learned potential PET-MAD (226 atoms): 4,389 s on 16 vCPUs (AMD EPYC).", "anneals by molecular dynamics, and relaxations with a learned potential, and not DFT (128 atoms): 90 s on one shared H100.", "relaxations with a learned potential, and not DFT (128 atoms): 2 s on one shared H100.", "rev-vdW-DF2 relaxation of a slab in our DFT code, 5 runs (128 atoms): 242 to 510 s each on 16 vCPUs (AMD EPYC, Intel Xeon).", "rev-vdW-DF2 single point on a slab in our DFT code, with a search for lower electronic states, 4 runs (128 to 134 atoms): 69 to 2,047 s each on 16 vCPUs (AMD EPYC, Intel Xeon).", "a search for a fragment's poses with the learned potential PET-MAD (106 atoms): 143 s on 16 vCPUs (AMD EPYC).", "a search for a step's saddles with the learned potential PET-MAD, 2 runs (106 to 134 atoms): 1,166 to 2,220 s each on 16 vCPUs (AMD EPYC, Intel Xeon).", "a search for a fragment's poses among spectators with the learned potential PET-MAD (134 atoms): 709 s on 16 vCPUs (AMD EPYC).", "rev-vdW-DF2 search for a saddle and its ends in our DFT code, with the learned potential PET-MAD choosing the steps (134 atoms): 3,113 s on 16 vCPUs (Intel Xeon).", "r²SCAN+rVV10 single point on a slab in our DFT code, with a search for lower electronic states, 2 runs (128 to 134 atoms): 419 to 467 s each on 16 vCPUs (AMD EPYC, Intel Xeon).", "optB88-vdW single point on a slab in our DFT code, with a search for lower electronic states, 2 runs (128 to 134 atoms): 107 to 221 s each on 16 vCPUs (AMD EPYC, Intel Xeon).", "RPBE single point on a slab in our DFT code, with a search for lower electronic states, 2 runs (128 to 134 atoms): 105 to 175 s each on 16 vCPUs (Intel Xeon).", "rev-vdW-DF2 force constants of an adsorbate by finite differences in our DFT code (134 atoms): 1,270 s on 16 vCPUs (AMD EPYC)."]}